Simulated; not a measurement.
{"formula": "Nb2Te", "space_group": "C2/m", "property": "Bader charges", "method": {"name": "r²SCAN, with Bader's analysis of the density", "program": "our DFT code", "known_error": "In our tests on over 100 crystals, our DFT code's and VASP's mean charges of an element differed by 0.01 e in the median, and by about 0.3 e at most, in perchlorates, where our DFT code's match a calculation with all the electrons."}, "notes": ["Sites are numbered by element in the order of the structure's list, and are given only where an element's atoms differ by 0.05 e or more.", "A Bader charge is not an oxidation state: in a salt it's usually smaller, and in an alloy it also counts how the atoms share the space.", "Our own script averages the atoms' charges, and gives any maximum of the density on a bond between two like atoms of a non-metal or metalloid to those atoms.", "Electrons between the atoms, as in an electride, count as an atom's unless the density has a maximum there.", "The values leave out spin–orbit coupling."], "caution": "The crystal's structure or ground state is in some doubt; see the notes after the results.", "values": {"mean_charges_e": {"Nb": 0.43, "Te": -0.86}, "charges_of_unlike_sites_e": {"Nb1": 0.23, "Nb2": 0.73, "Nb3": 0.35, "Nb4": 0.41}, "mean_basin_volumes_Å3": {"Nb": 17.5, "Te": 27.8}}, "structure": {"cell": {"a": 14.726, "b": 3.559, "c": 9.594, "beta": 91.93}, "sites": [["Nb", "4i", 0.0863, 0, 0.4179], ["Nb", "4i", 0.2165, 0, 0.1355], ["Nb", "4i", 0.2576, 0, 0.6206], ["Nb", "4i", 0.4097, 0, 0.3603], ["Te", "4i", 0.1373, 0, 0.8635], ["Te", "4i", 0.4271, 0, 0.8097]], "relaxed_in": "r²SCAN", "starting_structure": "a calculated one from the Alexandria database"}, "ground_state": {"method": "r²SCAN", "program": "our DFT code", "energy_above_hull_meV_per_atom": 19, "magnetic_order": "none"}, "notes_on_the_results": {"notes": ["The remaining notes are on the crystal's structure and ground state.", "Another structure of this formula, one built by analogy with a form of Ta₂Se, in space group P4/nmm, lies 13 meV per atom below the crystal."]}, "run_times": {"this_property": ["Our DFT code, r²SCAN single point with Bader charges (12 atoms, 432 k-points): 24 s on 16 vCPUs (AMD EPYC)."]}}